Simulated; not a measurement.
{"material": "amorphous SiO₂/largely crystalline HfO₂ with an oxide layer of 75% W and 25% Na", "family": "dipole layers between amorphous silica and largely crystalline hafnia", "design": {"dopant": "W", "codopant": "Na", "share": 25}, "added_cations_1e14_per_cm2": {"Na": 1.81, "W": 5.44}, "method": "Learned potentials made this structure. NEP89 quenched the two films, and PET-MAD relaxed them, and then, with every mass set to 25 u, melted the middle of the stack at 5000 K, held it at 3200 K for 4.5 ps, cooled it to 1400 K in 9 ps and then to 100 K, and relaxed it. r²SCAN at 500 eV (PAW, Γ point, dipole correction) then relaxed it for up to 12 steps, towards 0.12 eV/Å. Atoms tagged 0 stayed where the potentials put them, and those tagged 2 moved as one body. The undoped stacks' and crystalline oxides' values were calculated beforehand in the DFT code, with the same PAW files. A threshold shift is the vacuum step of a blank, which is the same stack with a layer of HfO₂, less this stack's.", "check_against_measurements": "This method missed its check: for six elements, differences between mean shifts were 0.32 V off, where 0.25 was allowed and predicting no change gives 0.44. That supports a large change's direction, and not its size. The other quantities are unchecked. No measured shift was compared for Na. No measured shift was compared for W.", "limits": "There is no silicon channel, gate metal or fixed charge, and the layer was put at the interface by hand. The potentials have no explicit long-range electrostatics. PET-MAD's energies favour large dipoles more than r²SCAN's do, so it probably exaggerates differences between layers. The slab's free faces can set its gap. The melt's height is fixed by an assumed volume for each oxide, which the added thickness mostly repeats.", "note": "This is one small glass. Its step scatters from glass to glass by 0.6 to 1.2 V, depending on the layer, so only the mean of many is a prediction. A state's shares are as the DFT code divides it among the atoms, and another division would give other shares.", "zero_of_the_shifts": "The blank only adds HfO₂ to HfO₂, which should shift nothing, yet its vacuum step lies 0.26 ± 0.05 V from that of the stack with no layer, for an unknown cause. So the zero of these shifts is unsure by about that much, and those from the blank were mostly more negative than the measured ones.", "threshold_shift_of_all_cells_V": {"mean": -0.614, "standard_error": 0.08, "cells": 126, "mean_from_the_stack_with_no_layer": -0.355}, "r2SCAN": {"vacuum_step_hafnia_less_silica_eV": -1.233, "slab_gap_eV": 2.645, "highest_filled_state_shares": {"O": 0.95, "Si": 0.0, "Hf": 0.03, "W": 0.01, "Na": 0.01}, "lowest_empty_state_shares": {"O": 0.39, "Si": 0.0, "Hf": 0.05, "W": 0.56, "Na": 0.0}, "threshold_shift_V": -0.118, "largest_force_left_eV_per_angstrom": 0.146, "dopants": {"Na": {"effective_coordination_number": 4.73, "oxygen_bond_angstrom": 2.442, "share_of_its_oxygens_on_Si": 0.18, "share_of_its_oxygens_on_Hf": 0.55}, "W": {"effective_coordination_number": 4.56, "oxygen_bond_angstrom": 1.833, "share_of_its_oxygens_on_Si": 0.0, "share_of_its_oxygens_on_Hf": 0.74}}, "Si_O_Si_bridges": 48, "oxygens_on_one_Si": 0, "O_O_bonds": 0}, "structure_from_the_learned_potentials": {"cell_angstrom": [10.5, 10.5, 30.0], "elements": "O O O O Si O O Si O Si O Si O O O O O Si Si O O Si Si Si O Si O O O Si O O O Si Si O O O Si O Si O O Si O Si O O Si O O O O O Si O O O O O O Si O Si Si O O O Si O O Si O O Hf O O O O O Hf O Hf Hf O O O Hf Hf O Hf Hf O O Hf Hf O O O O O O O O O Hf O O Hf Hf O O O O O O O Hf O O O Hf Hf Hf O Hf Hf O O O Hf O O O Hf O O O Hf O Hf O Hf O W O O O W O O O O W O Na W W O O O W Na O O O O O O O O", "tags": "111010101100111010101010011111110101000001110000000000011001110011110001112212122212112122222111111122121221212212112121112111222212211221112122111111111111111111111111111", "positions_angstrom": [[2.391, 5.822, 11.498], [7.71, 8.391, 9.618], [9.854, 2.464, 12.045], [5.884, 2.443, 5.548], [0.724, 1.761, 11.547], [0.564, 1.267, 5.462], [7.238, 1.743, 11.985], [8.22, 1.629, 8.348], [8.671, 6.023, 9.502], [3.636, 5.342, 10.561], [4.979, 0.571, 7.313], [3.121, 4.092, 7.73], [6.523, 9.672, 11.689], [0.492, 9.424, 9.769], [0.921, 8.054, 11.972], [8.508, 2.124, 5.308], [9.094, 9.349, 11.65], [9.2, 8.319, 5.925], [1.42, 8.3, 9.039], [8.0, 7.351, 5.319], [5.754, 0.943, 9.883], [5.835, 0.018, 8.566], [7.714, 8.601, 11.232], [1.862, 1.843, 8.825], [3.276, 1.653, 5.679], [4.314, 7.813, 9.116], [8.497, 2.153, 9.826], [3.143, 4.945, 9.084], [10.172, 5.747, 11.66], [0.989, 6.589, 11.241], [8.027, 4.288, 11.422], [0.91, 6.875, 9.633], [7.012, 6.582, 7.596], [8.63, 5.773, 11.116], [3.934, 6.487, 6.217], [2.937, 8.534, 9.568], [9.583, 1.3, 7.544], [5.411, 6.386, 5.523], [4.66, 1.943, 6.497], [0.157, 7.94, 5.276], [6.974, 6.236, 5.994], [0.78, 0.212, 12.087], [3.199, 1.898, 9.782], [8.39, 2.697, 11.343], [1.915, 0.639, 7.733], [9.534, 1.0, 5.941], [1.792, 3.168, 7.862], [2.84, 7.321, 5.358], [8.152, 7.243, 8.556], [7.395, 0.229, 8.159], [2.162, 9.77, 5.472], [4.149, 7.168, 7.659], [7.429, 4.682, 5.676], [3.195, 5.057, 6.442], [1.643, 8.293, 5.855], [4.624, 1.364, 12.042], [4.631, 6.635, 10.245], [9.048, 9.944, 5.674], [7.467, 2.858, 7.59], [7.785, 7.039, 11.778], [4.184, 3.944, 11.235], [6.057, 0.757, 11.459], [4.41, 3.12, 7.586], [1.981, 0.748, 6.088], [3.584, 2.408, 11.291], [0.682, 1.792, 9.922], [5.372, 9.02, 8.935], [2.134, 2.398, 12.094], [7.337, 3.072, 5.982], [9.196, 7.953, 7.528], [1.437, 8.235, 7.452], [0.184, 9.372, 11.377], [0.279, 1.952, 17.369], [8.899, 5.976, 19.02], [2.21, 0.471, 24.296], [0.457, 6.87, 24.721], [1.82, 7.214, 14.741], [2.213, 9.718, 22.712], [5.868, 3.301, 19.135], [5.71, 9.725, 22.709], [9.209, 0.473, 24.294], [5.71, 7.198, 22.91], [7.311, 1.903, 19.375], [5.71, 0.475, 24.293], [3.931, 5.816, 20.458], [1.631, 3.907, 16.547], [5.71, 1.948, 22.903], [4.071, 7.388, 19.004], [7.461, 8.312, 23.192], [7.46, 4.43, 24.666], [5.709, 5.725, 24.298], [0.461, 3.058, 23.194], [3.961, 4.429, 24.669], [3.401, 9.384, 18.847], [4.204, 0.056, 17.325], [10.018, 0.067, 17.183], [3.639, 0.553, 20.903], [3.966, 8.503, 21.111], [0.928, 0.638, 20.614], [0.385, 8.602, 21.117], [0.46, 4.428, 24.666], [9.21, 7.193, 22.9], [3.901, 3.263, 21.157], [7.463, 6.872, 24.72], [8.962, 0.725, 18.908], [7.461, 3.062, 23.192], [2.21, 7.191, 22.906], [6.768, 7.967, 14.826], [3.959, 8.31, 23.196], [9.297, 4.531, 20.572], [7.46, 9.68, 24.668], [0.458, 9.677, 24.663], [7.301, 5.826, 20.837], [2.21, 1.941, 22.905], [4.408, 4.199, 16.934], [7.598, 3.218, 21.06], [3.958, 6.871, 24.724], [5.525, 4.542, 20.546], [9.211, 1.944, 22.905], [7.36, 0.346, 20.829], [5.715, 0.56, 18.813], [1.99, 5.158, 20.557], [3.959, 3.061, 23.194], [2.181, 9.436, 20.535], [2.057, 7.225, 19.702], [2.42, 2.049, 20.337], [2.209, 5.721, 24.298], [5.709, 4.476, 22.711], [3.959, 1.621, 24.72], [3.961, 9.679, 24.67], [0.04, 7.325, 19.23], [7.459, 1.622, 24.718], [9.207, 9.721, 22.71], [0.7, 9.574, 15.987], [5.416, 10.105, 20.582], [9.211, 4.47, 22.708], [0.46, 1.619, 24.724], [0.177, 5.999, 20.972], [9.498, 10.147, 20.489], [8.609, 8.294, 19.909], [9.21, 5.724, 24.292], [8.262, 9.622, 16.82], [0.461, 8.307, 23.192], [2.212, 4.47, 22.713], [1.875, 7.993, 16.25], [3.141, 9.439, 16.05], [6.009, 0.034, 15.877], [7.311, 2.228, 17.243], [6.806, 8.612, 16.406], [0.474, 7.287, 17.262], [3.047, 1.474, 18.458], [2.611, 3.748, 19.065], [6.08, 8.3, 19.807], [7.316, 6.957, 19.346], [5.239, 8.583, 17.344], [6.645, 4.496, 16.927], [10.371, 3.741, 17.572], [7.29, 1.42, 15.672], [5.775, 5.99, 18.824], [3.587, 1.732, 16.135], [7.462, 7.192, 17.42], [3.107, 3.129, 17.263], [2.093, 0.323, 14.498], [0.239, 9.405, 18.797], [9.303, 4.36, 16.391], [6.714, 2.628, 14.607], [9.004, 1.058, 15.343], [9.075, 3.307, 18.926], [0.57, 5.0, 18.752], [0.67, 3.389, 21.002], [3.131, 7.03, 17.269]]}, "structure_after_r2SCAN": {"cell_angstrom": [10.5, 10.5, 30.0], "elements": "O O O O Si O O Si O Si O Si O O O O O Si Si O O Si Si Si O Si O O O Si O O O Si Si O O O Si O Si O O Si O Si O O Si O O O O O Si O O O O O O Si O Si Si O O O Si O O Si O O Hf O O O O O Hf O Hf Hf O O O Hf Hf O Hf Hf O O Hf Hf O O O O O O O O O Hf O O Hf Hf O O O O O O O Hf O O O Hf Hf Hf O Hf Hf O O O Hf O O O Hf O O O Hf O Hf O Hf O W O O O W O O O O W O Na W W O O O W Na O O O O O O O O", "tags": "111010101100111010101010011111110101000001110000000000011001110011110001112212122212112122222111111122121221212212112121112111222212211221112122111111111111111111111111111", "positions_angstrom": [[2.378, 5.801, 11.492], [7.691, 8.378, 9.62], [9.853, 2.46, 12.031], [5.884, 2.443, 5.548], [0.724, 1.744, 11.551], [0.564, 1.267, 5.462], [7.225, 1.742, 12.007], [8.22, 1.629, 8.348], [8.691, 6.029, 9.486], [3.631, 5.346, 10.558], [4.979, 0.571, 7.313], [3.121, 4.092, 7.73], [6.507, 9.661, 11.676], [0.467, 9.394, 9.753], [0.882, 8.021, 11.954], [8.508, 2.124, 5.308], [9.078, 9.347, 11.631], [9.2, 8.319, 5.925], [1.412, 8.284, 9.038], [8.0, 7.351, 5.319], [5.751, 0.943, 9.89], [5.835, 0.018, 8.566], [7.705, 8.587, 11.238], [1.862, 1.843, 8.825], [3.276, 1.653, 5.679], [4.306, 7.815, 9.118], [8.483, 2.114, 9.839], [3.137, 4.939, 9.085], [10.166, 5.711, 11.637], [0.974, 6.566, 11.221], [8.005, 4.277, 11.347], [0.917, 6.847, 9.613], [7.012, 6.582, 7.596], [8.626, 5.758, 11.095], [3.934, 6.487, 6.217], [2.927, 8.525, 9.574], [9.583, 1.3, 7.544], [5.411, 6.386, 5.523], [4.66, 1.943, 6.497], [0.157, 7.94, 5.276], [6.974, 6.236, 5.994], [0.763, 0.199, 12.035], [3.212, 1.885, 9.762], [8.383, 2.694, 11.347], [1.915, 0.639, 7.733], [9.534, 1.0, 5.941], [1.792, 3.168, 7.862], [2.84, 7.321, 5.358], [8.152, 7.243, 8.556], [7.395, 0.229, 8.159], [2.162, 9.77, 5.472], [4.149, 7.168, 7.659], [7.429, 4.682, 5.676], [3.195, 5.057, 6.442], [1.643, 8.293, 5.855], [4.617, 1.373, 12.049], [4.628, 6.632, 10.24], [9.048, 9.944, 5.674], [7.467, 2.858, 7.59], [7.783, 7.018, 11.769], [4.189, 3.94, 11.222], [6.062, 0.743, 11.462], [4.41, 3.12, 7.586], [1.981, 0.748, 6.088], [3.587, 2.412, 11.254], [0.695, 1.817, 9.926], [5.357, 9.026, 8.933], [2.154, 2.383, 12.089], [7.337, 3.072, 5.982], [9.196, 7.953, 7.528], [1.437, 8.235, 7.452], [0.168, 9.354, 11.365], [1.552, 2.909, 17.087], [10.102, 6.947, 18.681], [3.402, 1.455, 23.929], [1.649, 7.854, 24.353], [3.126, 8.218, 14.378], [3.405, 10.702, 22.345], [7.036, 4.261, 18.794], [6.903, 10.709, 22.341], [10.401, 1.456, 23.927], [6.902, 8.182, 22.542], [8.525, 2.906, 18.992], [6.902, 1.459, 23.926], [5.129, 6.799, 20.119], [2.865, 4.881, 16.182], [6.902, 2.932, 22.536], [5.297, 8.381, 18.684], [8.653, 9.296, 22.825], [8.653, 5.414, 24.298], [6.902, 6.709, 23.93], [1.654, 4.042, 22.827], [5.153, 5.413, 24.302], [4.604, 10.375, 18.477], [5.462, 1.028, 16.991], [11.279, 1.018, 16.821], [4.836, 1.538, 20.537], [5.159, 9.497, 20.744], [2.119, 1.637, 20.225], [1.578, 9.592, 20.755], [1.652, 5.412, 24.298], [10.403, 8.177, 22.532], [5.084, 4.261, 20.792], [8.655, 7.856, 24.352], [10.115, 1.65, 18.477], [8.653, 4.046, 22.824], [3.402, 8.175, 22.539], [7.866, 8.866, 14.492], [5.151, 9.294, 22.829], [10.518, 5.508, 20.209], [8.652, 10.664, 24.3], [1.651, 10.661, 24.296], [8.512, 6.842, 20.524], [3.402, 2.925, 22.538], [5.628, 5.173, 16.558], [8.791, 4.222, 20.682], [5.15, 7.854, 24.357], [6.724, 5.521, 20.189], [10.403, 2.928, 22.538], [8.578, 1.371, 20.478], [6.956, 1.542, 18.464], [3.194, 6.148, 20.202], [5.152, 4.045, 22.827], [3.372, 10.428, 20.166], [3.269, 8.216, 19.349], [3.627, 3.032, 19.963], [3.402, 6.705, 23.931], [6.902, 5.46, 22.343], [5.151, 2.605, 24.353], [5.153, 10.663, 24.302], [1.272, 8.306, 18.845], [8.651, 2.606, 24.351], [10.4, 10.705, 22.342], [2.046, 10.592, 15.666], [6.632, 11.107, 20.235], [10.403, 5.454, 22.341], [1.652, 2.603, 24.356], [1.386, 6.985, 20.612], [10.695, 11.133, 20.109], [9.827, 9.293, 19.512], [10.402, 6.708, 23.924], [9.631, 10.413, 16.32], [1.653, 9.291, 22.824], [3.404, 5.454, 22.346], [3.188, 8.984, 15.891], [4.488, 10.381, 15.669], [7.335, 0.998, 15.569], [8.439, 3.337, 16.84], [8.063, 9.544, 16.051], [1.76, 8.293, 16.896], [4.312, 2.462, 18.105], [3.805, 4.725, 18.688], [7.305, 9.287, 19.527], [8.534, 7.939, 19.027], [6.538, 9.609, 17.069], [7.857, 5.636, 16.579], [11.63, 4.703, 17.221], [8.538, 2.431, 15.324], [6.979, 6.974, 18.511], [4.829, 2.694, 15.784], [8.645, 8.103, 17.078], [4.341, 4.101, 16.906], [3.431, 1.36, 14.252], [1.473, 10.387, 18.454], [10.562, 5.253, 16.008], [8.013, 3.509, 14.105], [10.27, 2.067, 15.118], [10.301, 4.277, 18.565], [1.781, 6.007, 18.382], [1.867, 4.377, 20.634], [4.413, 8.01, 16.932]]}, "run_times": ["melt and quench of 2 cells with the learned potential PET-MAD, 64 runs (171 atoms): 2,325 to 6,696 s each on 4 vCPUs (AMD EPYC, Intel Xeon).", "r²SCAN relaxation, 127 runs (171 atoms): 141 to 1,203 s each on 16 vCPUs (AMD EPYC, Intel Xeon).", "HSE06 single point, 4 runs (171 atoms): 728 to 1,085 s each on 16 vCPUs (AMD EPYC, Intel Xeon)."]}